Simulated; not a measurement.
{"series": "Wet etching by H₂O₂, keeping its O–O bond, with 3 further water molecules: M(NH₂)₂(NH₃)–NHM(NH₂)₂(NH₃)", "what_changes": "the element M", "about": "These values are gathered from the members' own records, and the series may have further members that aren't given here. A pair of members is compared in the methods that have both. The methods disagree on it if two put it in opposite orders, each by more than any stated margin, and it's otherwise too close to tell if one is within that margin. Signs are counted likewise. A percentage is null where the mean size is within the margin. Agreement between methods doesn't show that they're right.", "quantities": [{"quantity": "the free-energy barrier at 25 °C, in kJ/mol, as the largest rise from the separate reactants, their complex or an intermediate", "methods_and_checks": ["Each cluster is a free molecule, whose name gives the bond that breaks after a dash, or as atoms 1 and 2 of its SMILES, and one step's rate isn't a film's etch rate. The functionals' values are def2-TZVPD single points by PySCF 2.15.1, in SMD water unless another continuum is named, on B3LYP-D4's structures, which a learned potential proposed, and with B3LYP-D4's vibrations. Any CCSD(T) is Psi4 1.11's DLPNO, with MP2's correction to the basis limit and ωB97M-V's solvation. The separate reactants are the cluster alone, and the etchant with its waters, each at 1 mol/L but for water, which is pure. Every method's barrier is along the path whose top is the lowest found by ωB97M-V, though it may start from a minimum beside that path, and every method's highest free energy is on that same path, which needn't be the lowest by the other methods. These calculations missed their check against measurements. ωB97M-V's barriers are 13 kJ/mol (17%) off on average for molecules in water, and order 49 of 53 clearly different pairs rightly, but its differences are about as far off as the measured ones are large. Against films' etch rates it's 27 kJ/mol (30%) off for Si, Ge and their compounds, and 44 (54%) too low for metals' oxides. It orders only 24 of 35 clear pairs of films rightly, and wrongly makes nitride faster than silica in dilute HF, and Ge slower than Si in H₂O₂.", "A metal starts with at most four neighbours here, fewer than it has in many solids, and so may react far more easily than its film. Its levels include its uptake of water, which is taken to be fast, so they aren't like for like with a nonmetal's. It can take up only the case's own few waters, which it shares with any second metal, so it may still have too few."], "members": [{"member": "Al(NH₂)₂(NH₃)–NHAl(NH₂)₂(NH₃)", "note": "Binding first. The cluster's form has NH₂(Al) and NH₂(Al)(Al) in place of the named form's NH(Al)(Al) and NH₃(Al), since none was found that is clearly lower by ωB97M-V.", "ωB97M-V": 53.1, "PBE0-D3(BJ)": 50.5, "r²SCAN-D4": 54.3, "LC-ωPBE-D3(BJ)": 56.5, "ωB97M-V in C-PCM": 42.0}, {"member": "Ga(NH₂)₂(NH₃)–NHGa(NH₂)₂(NH₃)", "note": "Binding first. The cluster's form has NH₂(Ga) and NH₂(Ga)(Ga) in place of the named form's NH(Ga)(Ga) and NH₃(Ga), since none was found that is clearly lower by ωB97M-V.", "ωB97M-V": 45.0, "PBE0-D3(BJ)": 39.8, "r²SCAN-D4": 44.9, "LC-ωPBE-D3(BJ)": 42.6, "ωB97M-V in C-PCM": 38.7}, {"member": "In(NH₂)₂(NH₃)–NHIn(NH₂)₂(NH₃)", "note": "Binding first. The cluster's form has NH₂(In) and NH₂(In)(In) in place of the named form's NH(In)(In) and NH₃(In), since none was found that is clearly lower by ωB97M-V.", "ωB97M-V": 45.4, "PBE0-D3(BJ)": 44.2, "r²SCAN-D4": 45.8, "LC-ωPBE-D3(BJ)": 46.3, "ωB97M-V in C-PCM": 48.8}], "agreement": {"margin": 4.0, "all methods": {"on_each_member's_sign": {"agree": 3, "disagree": 0}, "on_each_pair's_order": {"agree": 0, "disagree": 1, "too_close_to_tell": 2}}, "PBE0-D3(BJ) against ωB97M-V": {"on_each_member's_sign": {"agree": 3, "disagree": 0}, "on_each_pair's_order": {"agree": 2, "disagree": 0, "too_close_to_tell": 1}, "mean_difference": -3.0, "mean_absolute_difference_as_percent_of_the_mean_size": 6.3, "mean_absolute_difference_in_changes_between_members_as_percent_of_their_mean_size": 49.4}, "r²SCAN-D4 against ωB97M-V": {"on_each_member's_sign": {"agree": 3, "disagree": 0}, "on_each_pair's_order": {"agree": 2, "disagree": 0, "too_close_to_tell": 1}, "mean_difference": 0.5, "mean_absolute_difference_as_percent_of_the_mean_size": 1.2, "mean_absolute_difference_in_changes_between_members_as_percent_of_their_mean_size": 16.0}, "LC-ωPBE-D3(BJ) against ωB97M-V": {"on_each_member's_sign": {"agree": 3, "disagree": 0}, "on_each_pair's_order": {"agree": 2, "disagree": 0, "too_close_to_tell": 1}, "mean_difference": 0.633, "mean_absolute_difference_as_percent_of_the_mean_size": 4.7, "mean_absolute_difference_in_changes_between_members_as_percent_of_their_mean_size": 71.6}, "ωB97M-V in C-PCM against ωB97M-V": {"on_each_member's_sign": {"agree": 3, "disagree": 0}, "on_each_pair's_order": {"agree": 0, "disagree": 1, "too_close_to_tell": 2}, "mean_difference": -4.67, "mean_absolute_difference_as_percent_of_the_mean_size": 14.5, "mean_absolute_difference_in_changes_between_members_as_percent_of_their_mean_size": 179.0}}}, {"quantity": "the path's highest free energy above the separate reactants at 25 °C, in kJ/mol", "methods_and_checks": ["Each cluster is a free molecule, whose name gives the bond that breaks after a dash, or as atoms 1 and 2 of its SMILES, and one step's rate isn't a film's etch rate. The functionals' values are def2-TZVPD single points by PySCF 2.15.1, in SMD water unless another continuum is named, on B3LYP-D4's structures, which a learned potential proposed, and with B3LYP-D4's vibrations. Any CCSD(T) is Psi4 1.11's DLPNO, with MP2's correction to the basis limit and ωB97M-V's solvation. The separate reactants are the cluster alone, and the etchant with its waters, each at 1 mol/L but for water, which is pure. Every method's barrier is along the path whose top is the lowest found by ωB97M-V, though it may start from a minimum beside that path, and every method's highest free energy is on that same path, which needn't be the lowest by the other methods. These calculations missed their check against measurements. ωB97M-V's barriers are 13 kJ/mol (17%) off on average for molecules in water, and order 49 of 53 clearly different pairs rightly, but its differences are about as far off as the measured ones are large. Against films' etch rates it's 27 kJ/mol (30%) off for Si, Ge and their compounds, and 44 (54%) too low for metals' oxides. It orders only 24 of 35 clear pairs of films rightly, and wrongly makes nitride faster than silica in dilute HF, and Ge slower than Si in H₂O₂.", "A metal starts with at most four neighbours here, fewer than it has in many solids, and so may react far more easily than its film. Its levels include its uptake of water, which is taken to be fast, so they aren't like for like with a nonmetal's. It can take up only the case's own few waters, which it shares with any second metal, so it may still have too few."], "members": [{"member": "Al(NH₂)₂(NH₃)–NHAl(NH₂)₂(NH₃)", "ωB97M-V": -182.9, "PBE0-D3(BJ)": -174.8, "r²SCAN-D4": -198.1, "LC-ωPBE-D3(BJ)": -189.0, "ωB97M-V in C-PCM": -150.2}, {"member": "Ga(NH₂)₂(NH₃)–NHGa(NH₂)₂(NH₃)", "ωB97M-V": -87.2, "PBE0-D3(BJ)": -79.7, "r²SCAN-D4": -107.9, "LC-ωPBE-D3(BJ)": -81.6, "ωB97M-V in C-PCM": -61.1}, {"member": "In(NH₂)₂(NH₃)–NHIn(NH₂)₂(NH₃)", "ωB97M-V": -169.4, "PBE0-D3(BJ)": -152.2, "r²SCAN-D4": -191.7, "LC-ωPBE-D3(BJ)": -171.5, "ωB97M-V in C-PCM": -140.2}], "agreement": {"margin": 4.0, "all methods": {"on_each_member's_sign": {"agree": 3, "disagree": 0}, "on_each_pair's_order": {"agree": 3, "disagree": 0}}, "PBE0-D3(BJ) against ωB97M-V": {"on_each_member's_sign": {"agree": 3, "disagree": 0}, "on_each_pair's_order": {"agree": 3, "disagree": 0}, "mean_difference": 10.9, "mean_absolute_difference_as_percent_of_the_mean_size": 7.5, "mean_absolute_difference_in_changes_between_members_as_percent_of_their_mean_size": 10.1}, "r²SCAN-D4 against ωB97M-V": {"on_each_member's_sign": {"agree": 3, "disagree": 0}, "on_each_pair's_order": {"agree": 3, "disagree": 0}, "mean_difference": -19.4, "mean_absolute_difference_as_percent_of_the_mean_size": 13.2, "mean_absolute_difference_in_changes_between_members_as_percent_of_their_mean_size": 7.4}, "LC-ωPBE-D3(BJ) against ωB97M-V": {"on_each_member's_sign": {"agree": 3, "disagree": 0}, "on_each_pair's_order": {"agree": 3, "disagree": 0}, "mean_difference": -0.867, "mean_absolute_difference_as_percent_of_the_mean_size": 3.1, "mean_absolute_difference_in_changes_between_members_as_percent_of_their_mean_size": 12.2}, "ωB97M-V in C-PCM against ωB97M-V": {"on_each_member's_sign": {"agree": 3, "disagree": 0}, "on_each_pair's_order": {"agree": 3, "disagree": 0}, "mean_difference": 29.3, "mean_absolute_difference_as_percent_of_the_mean_size": 20.0, "mean_absolute_difference_in_changes_between_members_as_percent_of_their_mean_size": 6.9}}}, {"quantity": "the free energy of the whole reaction with the neutral reagent, between separate molecules with no explicit water at 25 °C, in kJ/mol", "methods_and_checks": ["Each cluster is a free molecule, whose name gives the bond that breaks after a dash, or as atoms 1 and 2 of its SMILES, and one step's rate isn't a film's etch rate. The functionals' values are def2-TZVPD single points by PySCF 2.15.1, in SMD water unless another continuum is named, on B3LYP-D4's structures, which a learned potential proposed, and with B3LYP-D4's vibrations. Any CCSD(T) is Psi4 1.11's DLPNO, with MP2's correction to the basis limit and ωB97M-V's solvation. The separate reactants are the cluster alone, and the etchant with its waters, each at 1 mol/L but for water, which is pure.", "Against eight measured equilibria, ωB97M-V's net reactions are 28 kJ/mol (109%) too favourable for the four in which HF replaces a borate's OH, and 6 (47%) off on average for the rest."], "members": [{"member": "Al(NH₂)₂(NH₃)–NHAl(NH₂)₂(NH₃)", "note": "The form of [NH2][Al]([NH2])(<-[NH3])[NH][Al]([NH2])([NH2])<-[NH3] that is used has NH₂(Al) and NH₂(Al)(Al) in place of the named form's NH(Al)(Al) and NH₃(Al), since none was found that is clearly lower by ωB97M-V.", "ωB97M-V": -46.4, "PBE0-D3(BJ)": -35.7, "r²SCAN-D4": -45.3, "LC-ωPBE-D3(BJ)": -39.2, "CCSD(T)": -49.4, "ωB97M-V in C-PCM": -46.5}, {"member": "Ga(NH₂)₂(NH₃)–NHGa(NH₂)₂(NH₃)", "note": "The form of [NH2][Ga]([NH2])(<-[NH3])[NH][Ga]([NH2])([NH2])<-[NH3] that is used has NH₂(Ga) and NH₂(Ga)(Ga) in place of the named form's NH(Ga)(Ga) and NH₃(Ga), since none was found that is clearly lower by ωB97M-V.", "ωB97M-V": -18.2, "PBE0-D3(BJ)": -12.7, "r²SCAN-D4": -21.7, "LC-ωPBE-D3(BJ)": -13.1, "CCSD(T)": -20.3, "ωB97M-V in C-PCM": -12.6}, {"member": "In(NH₂)₂(NH₃)–NHIn(NH₂)₂(NH₃)", "note": "The form of [NH2][In]([NH2])(<-[NH3])[NH][In]([NH2])([NH2])<-[NH3] that is used has NH₂(In) and NH₂(In)(In) in place of the named form's NH(In)(In) and NH₃(In), since none was found that is clearly lower by ωB97M-V.", "ωB97M-V": -24.3, "PBE0-D3(BJ)": -16.3, "r²SCAN-D4": -27.7, "LC-ωPBE-D3(BJ)": -18.8, "CCSD(T)": -23.3, "ωB97M-V in C-PCM": -19.8}], "agreement": {"margin": 4.0, "all methods": {"on_each_member's_sign": {"agree": 3, "disagree": 0}, "on_each_pair's_order": {"agree": 2, "disagree": 0, "too_close_to_tell": 1}}, "PBE0-D3(BJ) against ωB97M-V": {"on_each_member's_sign": {"agree": 3, "disagree": 0}, "on_each_pair's_order": {"agree": 2, "disagree": 0, "too_close_to_tell": 1}, "mean_difference": 8.07, "mean_absolute_difference_as_percent_of_the_mean_size": 27.2, "mean_absolute_difference_in_changes_between_members_as_percent_of_their_mean_size": 18.4}, "r²SCAN-D4 against ωB97M-V": {"on_each_member's_sign": {"agree": 3, "disagree": 0}, "on_each_pair's_order": {"agree": 3, "disagree": 0}, "mean_difference": -1.93, "mean_absolute_difference_as_percent_of_the_mean_size": 9.0, "mean_absolute_difference_in_changes_between_members_as_percent_of_their_mean_size": 16.3}, "LC-ωPBE-D3(BJ) against ωB97M-V": {"on_each_member's_sign": {"agree": 3, "disagree": 0}, "on_each_pair's_order": {"agree": 3, "disagree": 0}, "mean_difference": 5.93, "mean_absolute_difference_as_percent_of_the_mean_size": 20.0, "mean_absolute_difference_in_changes_between_members_as_percent_of_their_mean_size": 7.4}, "CCSD(T) against ωB97M-V": {"on_each_member's_sign": {"agree": 3, "disagree": 0}, "on_each_pair's_order": {"agree": 2, "disagree": 0, "too_close_to_tell": 1}, "mean_difference": -1.37, "mean_absolute_difference_as_percent_of_the_mean_size": 6.9, "mean_absolute_difference_in_changes_between_members_as_percent_of_their_mean_size": 14.2}, "ωB97M-V in C-PCM against ωB97M-V": {"on_each_member's_sign": {"agree": 3, "disagree": 0}, "on_each_pair's_order": {"agree": 3, "disagree": 0}, "mean_difference": 3.33, "mean_absolute_difference_as_percent_of_the_mean_size": 11.5, "mean_absolute_difference_in_changes_between_members_as_percent_of_their_mean_size": 20.2}}}]}